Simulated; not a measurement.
{"formula": "VO2", "space_group": "C2/c", "property": "orbital make-up of the electronic states", "method": {"name": "r²SCAN+U (U = 1 eV on V), with Löwdin's projections of the states", "program": "our DFT code", "known_error": "In our tests on eleven compounds of Cr to Ni, VASP's U, which acts on other orbitals than our DFT code's, gave the d states 1 to 9 points more of the valence edge, in one made the lowest empty state another band's, and moved the d states' centre up by up to 0.4 eV and the anion's p down by up to 0.6 in the five where those were compared, while another choice of orbitals often changes a share by 10 to 60% of itself."}, "notes": ["Our DFT code projects the states on free atoms' orbitals, made orthogonal by Löwdin's method, and our own script averages over energy, so counts and shares are approximate.", "A shell's centre is the mean energy of the middle 80% of its filled states, over all its element's atoms, and its marks are the means around their 10% and 90% points. Its count includes its share of the bonds, so a formally empty shell has one too.", "What a shell has below the lowest energy that is counted, as in the 2s bands of N, O and F, is left out, so its count can be short.", "Energies are from the valence-band top, and states are counted down to −12 eV. A shell may have gaps between its marks, so its centre is a mean and needn't be a level. Weight in a distant band can pull a mark far out, and the centre too.", "The U lowers the filled states of the shell that it acts on and raises the empty ones, so these figures depend on its size.", "The shares of the highest filled and the lowest empty state are means over any states that are degenerate with them. Those within 0.3 eV can differ, since a flatter band nearby can outweigh that state.", "The rest of the states lies in shells that aren't named, such as most elements' outer s, or in no orbital, as between the atoms. Most metals' empty p shells aren't projected on, so their neighbours' counts and shares take in part of that weight.", "The remaining notes are on the crystal's structure and ground state.", "r²SCAN+U can choose the wrong magnetic order, or give one to a crystal that really has none.", "A U can give moments to a compound with one d electron that really has none, as it does the metal SrVO₃, and VO₂, whose ions really pair."], "caution": "The crystal's structure or ground state is in some doubt; see the notes after the results.", "structure": {"cell": {"a": 5.517, "b": 8.229, "c": 8.998, "beta": 94.74}, "sites": [["V", "4e", 0, 0.2476, 0.25], ["V", "8f", 0.2442, 0.0624, 0.485], ["O", "8f", 0.0698, 0.0801, 0.1107], ["O", "8f", 0.0889, 0.4232, 0.1098], ["O", "8f", 0.2085, 0.2397, 0.6355]], "relaxed_in": "r²SCAN+U (U = 1 eV on V)", "starting_structure": "a calculated one from the Alexandria database"}, "values": {"filled_shells": {"V 3d": {"electrons_per_atom": 2.9, "centre_eV": -3.77, "lower_mark_eV": -6.2, "upper_mark_eV": -0.3}, "O 2p": {"electrons_per_atom": 4.8, "centre_eV": -4.08, "lower_mark_eV": -6.1, "upper_mark_eV": -2.1}}, "shares_within_0.3_eV_of_the_valence_band_top_percent": {"V 3d": 72, "O 2p": 26, "the rest": 2}, "shares_within_0.3_eV_of_the_conduction_band_bottom_percent": {"V 3d": 86, "O 2p": 12, "the rest": 2}, "shares_of_the_highest_filled_state_percent": {"V 3d": 68, "O 2p": 30, "the rest": 2}, "shares_of_the_lowest_empty_state_percent": {"V 3d": 91, "O 2p": 8, "the rest": 1}, "other_spins_edge_below_the_valence_band_top_eV": 1.65, "other_spins_edge_above_the_conduction_band_bottom_eV": 0.68, "top_and_bottom_have_opposite_spins": false}, "ground_state": {"method": "r²SCAN+U", "program": "our DFT code", "energy_above_hull_meV_per_atom": 66, "magnetic_order": "ferromagnetic"}, "notes_on_the_results": {"notes": ["The remaining notes are on the crystal's structure and ground state.", "The crystal's relaxation began in space group P1 with 18 atoms in the primitive cell, and ended within 0.03 Å of the higher symmetry of space group C2/c.", "The crystal lies 66 meV per atom above another structure of this formula, one from our own calculations in space group P2_1/c.", "Another structure of this formula, a measured one (COD 3000344) in space group P2_1/c, lies 57 meV per atom below the crystal.", "The electrons with a U may settle in several states, and this is the lowest that a search found in this cell."]}, "run_times": {"this_property": ["Our DFT code, r²SCAN+U single point with density of states (18 atoms, 196 k-points, 1,008-point k-mesh for the density of states, spin-polarised): 78 s on 16 vCPUs (AMD EPYC)."]}}